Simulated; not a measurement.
{"formula": "CsCl", "space_group": "Pm-3m", "property": "the elastic constants, and the bulk, shear and Young's moduli, in a hybrid", "method": {"name": "small strains in a hybrid, starting from the crystal as relaxed in B3LYP", "program": "dft", "run_in": "B3LYP", "as_run": ["The DFT code strained the relaxed crystal in B3LYP. Its stresses are corrected for a coarse k-mesh by runs of r²SCAN."], "in_general": "The crystal is strained slightly along each independent direction, in the hybrid that relaxed it and its own magnetic order. Each cell's atoms are relaxed on a coarse k-mesh, and r²SCAN's change of stress on a fine one corrects for that, except in a magnetic or correlated insulator, or where a strain nearly closes r²SCAN's gap. The moduli are Hill's means at 0 K. The DFT code relaxes the crystal and each strained cell's atoms, and gives the stresses. Our own scripts combine them and fit the constants."}, "notes": ["The DFT code strained the relaxed crystal in B3LYP. Its stresses are corrected for a coarse k-mesh by runs of r²SCAN."], "caution": "Some of these results are doubtful; see the notes after them.", "values": {"bulk_modulus_in_GPa": 14, "shear_modulus_in_GPa": 7, "Young's_modulus_in_GPa": 17}, "structure": {"cell": {"a": 4.259}, "sites": [["Cs", "1a", 0, 0, 0], ["Cl", "1b", 0.5, 0.5, 0.5]], "relaxed_in": "B3LYP", "starting_structure": "a measured one from the Crystallography Open Database"}, "notes_on_the_results": {"notes": ["Elastic constants in GPa (atoms relaxed under strains of about 1%): C₁₁ = 31.6, C₁₂ = 5.1, C₄₄ = 3.9.", "A polycrystal, by Hill's mean: bulk modulus 13.9 GPa, shear modulus 6.6 GPa, Young's modulus 17.1 GPa, Poisson's ratio 0.30. The crystal is so anisotropic that the mean is only a rough guide, since Reuss's and Voigt's bounds put the shear modulus between 5.5 and 7.7 GPa.", "Held at the hybrid's lattice and not its own, and with its atoms relaxed, r²SCAN gives a bulk modulus of 11.5 GPa and a shear modulus of 7.0 GPa."]}, "run_times": {"this_calculation": ["r²SCAN relaxation in a fixed cell for the elastic constants, 3 runs (2 atoms, 256 k-points, 1 step): 1 to 2 s each on 4 vCPUs (AMD EPYC), summing to 5 s.", "B3LYP relaxation in a fixed cell for the elastic constants, 2 runs (2 atoms, 54 k-points, 1 step): 4 to 6 s each on 16 vCPUs (AMD EPYC).", "r²SCAN single point for the elastic constants, 4 runs (2 atoms): from 1 s (54 k-points) to 2 s (256 k-points) on 4 vCPUs (AMD EPYC), summing to 6 s.", "Together these used 3.4 vCPU-minutes."]}}